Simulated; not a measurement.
{"formula": "Ba3GdRu2O9", "space_group": "P6_3/mmc", "property": "electric field gradients and quadrupole couplings", "method": {"name": "r²SCAN", "program": "dft", "known_error": "In our tests on 74 crystals, none a known magnet or with a U, 83 quadrupole couplings lay typically 10% from the measured ones, but small ones can be far off, and in four salts with nearly degenerate d orbitals Fe's Mössbauer splittings were mostly 1.6 to 3 times too large."}, "notes": ["The gradients are for atoms at rest. Vzz is the tensor's principal value of largest size. A coupling is the size of eQVzz/h, for the isotope's tabulated quadrupole moment Q (Stone, IAEA, INDC(NDS)-0833, 2021). A site's number counts its element's sites in the structure's order.", "Spin–orbit coupling is left out, which can move the gradients at and beside Gd. In our tests it moved some heavy elements' by next to nothing, and Bi's in Bi₂Se₃ by over half.", "The gradient at Gd is less sure than the known error says: in our tests on three metals, Gd's was 0.4 to 1.6 times the measured one.", "The gradients are those of the magnetic state, whose order, uneven filling of the orbitals or slight distortion can give a site a gradient or an asymmetry that the structure's symmetry forbids. Where it makes a site's atoms differ, the largest is given. An NQR line leaves out the hyperfine field of that order, which would split it.", "The remaining notes are on the crystal's structure and ground state.", "r²SCAN can choose the wrong magnetic order, or give one to a crystal that really has none."], "caution": "The crystal's structure or ground state is in some doubt; see the notes after the results.", "structure": {"cell": {"a": 5.931, "c": 14.608}, "sites": [["Ba", "2b", 0, 0, 0.25], ["Ba", "4f", "1/3", "2/3", 0.1007], ["Gd", "2a", 0, 0, 0], ["Ru", "4f", "1/3", "2/3", 0.6626], ["O", "6h", 0.5111, 0.0222, 0.25], ["O", "12k", 0.1764, 0.3528, 0.5904]], "relaxed_in": "r²SCAN", "starting_structure": "a measured one from the Crystallography Open Database"}, "values": {"sites": {"Ba1": {"Vzz_1e21_V_per_m2": 1.84, "asymmetry": 0.04, "isotope": "137Ba", "quadrupole_coupling_size_MHz": 10.5, "highest_NQR_line_MHz": 5.25}, "Ba2": {"Vzz_1e21_V_per_m2": 1.5, "asymmetry": 0.07, "isotope": "137Ba", "quadrupole_coupling_size_MHz": 8.55, "highest_NQR_line_MHz": 4.28}, "Gd": {"Vzz_1e21_V_per_m2": -1.15, "asymmetry": 0.12, "isotope": "155Gd", "quadrupole_coupling_size_MHz": 35.2, "highest_NQR_line_MHz": 17.7}, "Ru": {"Vzz_1e21_V_per_m2": -9.73, "asymmetry": 0.06, "isotope": "101Ru", "quadrupole_coupling_size_MHz": 108, "highest_NQR_line_MHz": 32.5}, "O1": {"Vzz_1e21_V_per_m2": -5.29, "asymmetry": 0.05, "Vzz_axis": "at right angles to c", "isotope": "17O", "quadrupole_coupling_size_MHz": 3.27, "highest_NQR_line_MHz": 0.981}, "O2": {"Vzz_1e21_V_per_m2": 5.38, "asymmetry": 0.36, "Vzz_axis": "towards a neighbouring Ru", "isotope": "17O", "quadrupole_coupling_size_MHz": 3.33, "highest_NQR_line_MHz": 0.975}}}, "ground_state": {"method": "r²SCAN", "program": "dft", "energy_above_hull_meV_per_atom": 0, "magnetic_order": "antiferromagnetic"}, "notes_on_the_results": {"notes": ["By Löwdin's projections, O1's p orbital along the axis of Vzz holds 1.73 electrons, and the two across it 1.60 each on average; O2's p orbital along the axis of Vzz holds 1.54 electrons, and the two across it 1.69 each on average. These counts move charge from anions to cations, so they compare only between sites with like neighbours, and to about 0.03 electron. In our tests an imbalance of under 0.2 electron followed the gradient poorly.", "The remaining notes are on the crystal's structure and ground state.", "Without a U, the gap in r²SCAN of a compound with moments on an open d shell can be several times too narrow.", "The ground state leaves out spin–orbit coupling, which is strong on Ru, and can change or remove the moments, and with them the order and any gap."]}, "run_times": {"this_property": ["r²SCAN single point with electric field gradients (60 atoms, 72 k-points, spin-polarised): 8.4 min on 16 vCPUs (AMD EPYC).", "r²SCAN single point (60 atoms, 72 k-points, spin-polarised): 8.7 min on 16 vCPUs (AMD EPYC).", "Together these used 4.6 vCPU-hours."]}}